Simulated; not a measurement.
{"material": "amorphous SiO₂/largely crystalline HfO₂ with an oxide layer of 50% Ba and 50% La", "family": "dipole layers between amorphous silica and largely crystalline hafnia", "design": {"dopant": "Ba", "codopant": "La", "share": 50}, "added_cations_1e14_per_cm2": {"Ba": 3.63, "La": 3.63}, "method": "Learned potentials made this structure. NEP89 quenched the two films, and PET-MAD relaxed them, and then, with every mass set to 25 u, melted the middle of the stack at 5000 K, held it at 3200 K for 4.5 ps, cooled it to 1400 K in 9 ps and then to 100 K, and relaxed it. r²SCAN at 500 eV (PAW, Γ point, dipole correction) then relaxed it for up to 12 steps, towards 0.12 eV/Å. Atoms tagged 0 stayed where the potentials put them, and those tagged 2 moved as one body. The undoped stacks' and crystalline oxides' values were calculated beforehand in the DFT code, with the same PAW files. A threshold shift is the vacuum step of a blank, which is the same stack with a layer of HfO₂, less this stack's.", "check_against_measurements": "This method missed its check: for six elements, differences between mean shifts were 0.32 V off, where 0.25 was allowed and predicting no change gives 0.44. That supports a large change's direction, and not its size. The other quantities are unchecked. No measured shift was compared for Ba.", "limits": "There is no silicon channel, gate metal or fixed charge, and the layer was put at the interface by hand. The potentials have no explicit long-range electrostatics. PET-MAD's energies favour large dipoles more than r²SCAN's do, so it probably exaggerates differences between layers. The slab's free faces can set its gap. The melt's height is fixed by an assumed volume for each oxide, which the added thickness mostly repeats.", "note": "This is one small glass. Its step scatters from glass to glass by 0.6 to 1.2 V, depending on the layer, so only the mean of many is a prediction. A state's shares are as the DFT code divides it among the atoms, and another division would give other shares.", "zero_of_the_shifts": "The blank only adds HfO₂ to HfO₂, which should shift nothing, yet its vacuum step lies 0.26 ± 0.05 V from that of the stack with no layer, for an unknown cause. So the zero of these shifts is unsure by about that much, and those from the blank were mostly more negative than the measured ones.", "threshold_shift_of_all_cells_V": {"mean": -1.017, "standard_error": 0.071, "cells": 128, "mean_from_the_stack_with_no_layer": -0.752}, "r2SCAN": {"vacuum_step_hafnia_less_silica_eV": -1.329, "slab_gap_eV": 3.864, "highest_filled_state_shares": {"O": 0.94, "Si": 0.04, "Hf": 0.0, "Ba": 0.01, "La": 0.0}, "lowest_empty_state_shares": {"O": 0.38, "Si": 0.0, "Hf": 0.42, "Ba": 0.01, "La": 0.18}, "threshold_shift_V": -0.264, "largest_force_left_eV_per_angstrom": 0.115, "dopants": {"Ba": {"effective_coordination_number": 6.45, "oxygen_bond_angstrom": 2.775, "share_of_its_oxygens_on_Si": 0.67, "share_of_its_oxygens_on_Hf": 0.44}, "La": {"effective_coordination_number": 5.44, "oxygen_bond_angstrom": 2.448, "share_of_its_oxygens_on_Si": 0.36, "share_of_its_oxygens_on_Hf": 0.64}}, "Si_O_Si_bridges": 41, "oxygens_on_one_Si": 14, "O_O_bonds": 0}, "structure_from_the_learned_potentials": {"cell_angstrom": [10.5, 10.5, 29.0], "elements": "O O O Si O Si O Si O O O Si Si O Si O Si O O Si O O O Si Si O O O Si Si O Si O Si O Si O Si O Si O O Si O Si O O O O Si O O O O O O O O O O Si O Si O Si O O O O O Si O O O O O Hf O Hf Hf Hf Hf O O O O Hf O O Hf O O Hf O O Hf O O Hf O O O Hf O O O O Hf O Hf Hf O O O Hf O Hf O Hf O Hf O O Hf O O O O O O O O O O Hf Hf O Hf O Hf O O Hf O Ba La La O O O Ba O La La O O O O O O Ba Ba", "tags": "000101100101110000010110110111000110101010011011010010101100001101010001111121112211212122222212221121112121221222111212111222212112112122122112111111111111111111", "positions_angstrom": [[5.747, 2.725, 7.417], [1.735, 3.892, 5.448], [0.318, 4.396, 7.595], [6.146, 3.084, 8.959], [6.294, 5.914, 7.277], [3.339, 3.381, 10.374], [9.899, 5.054, 9.955], [0.259, 4.372, 5.968], [9.318, 0.576, 5.187], [8.064, 3.239, 13.929], [5.131, 6.697, 5.181], [1.369, 5.294, 15.337], [0.797, 4.928, 9.062], [0.482, 2.896, 11.958], [8.843, 1.992, 5.847], [10.344, 5.91, 5.564], [7.461, 5.685, 8.379], [9.013, 8.357, 5.827], [1.593, 8.544, 7.551], [8.31, 7.389, 13.305], [6.5, 4.325, 5.226], [9.508, 7.886, 14.248], [1.916, 6.846, 15.402], [5.953, 2.95, 5.828], [1.52, 7.962, 9.069], [7.758, 5.931, 13.908], [3.918, 0.04, 8.414], [7.594, 6.406, 9.827], [8.696, 5.658, 10.855], [4.258, 8.917, 8.769], [9.634, 3.344, 5.357], [9.035, 6.769, 6.029], [1.346, 0.962, 8.219], [1.422, 4.237, 12.387], [0.73, 0.189, 12.101], [6.416, 5.857, 5.648], [0.318, 8.439, 9.976], [2.049, 9.017, 6.068], [6.49, 1.752, 9.749], [10.226, 0.905, 8.25], [5.614, 9.019, 9.607], [4.352, 7.884, 7.52], [3.193, 3.701, 6.177], [1.519, 6.351, 8.888], [7.225, 4.519, 13.234], [0.735, 9.336, 5.211], [2.99, 8.429, 9.72], [5.7, 4.311, 13.64], [9.304, 1.963, 7.416], [10.37, 1.381, 11.55], [8.743, 6.346, 7.601], [9.842, 10.011, 7.523], [7.832, 4.574, 11.705], [4.4, 3.028, 5.263], [1.556, 4.272, 14.06], [3.531, 5.275, 6.658], [4.784, 3.84, 9.662], [3.014, 3.909, 11.944], [7.236, 1.981, 5.512], [2.794, 10.474, 6.176], [9.833, 9.723, 5.923], [7.792, 6.409, 5.073], [7.656, 1.746, 13.309], [8.875, 1.286, 12.339], [3.943, 6.858, 6.284], [9.903, 1.098, 9.884], [7.516, 4.09, 8.696], [0.979, 5.676, 11.966], [2.828, 7.73, 5.47], [3.059, 2.506, 7.299], [2.815, 0.906, 7.528], [4.777, 10.227, 13.571], [3.354, 8.663, 17.612], [5.879, 2.922, 20.326], [7.461, 0.815, 14.698], [5.696, 10.112, 16.509], [0.578, 5.589, 23.496], [2.805, 1.198, 18.306], [6.617, 1.435, 16.91], [2.148, 9.678, 18.911], [2.329, 8.253, 22.392], [7.577, 5.59, 23.496], [0.407, 0.281, 19.235], [2.126, 5.724, 19.285], [7.578, 6.842, 21.913], [7.686, 5.926, 18.0], [9.327, 8.253, 22.394], [6.191, 5.457, 20.017], [7.575, 4.118, 22.109], [5.824, 3.002, 22.398], [0.576, 9.368, 22.109], [9.326, 4.442, 23.924], [7.578, 0.337, 23.502], [7.575, 1.591, 21.921], [2.304, 1.958, 15.312], [0.577, 0.336, 23.503], [5.832, 9.69, 23.924], [2.327, 4.44, 23.926], [2.513, 6.776, 17.43], [3.95, 10.136, 19.706], [7.58, 9.37, 22.105], [5.865, 8.236, 20.207], [7.532, 7.119, 19.688], [7.164, 3.269, 17.715], [5.822, 1.634, 23.875], [7.417, 8.699, 18.337], [2.325, 6.882, 23.864], [0.682, 2.229, 19.535], [5.827, 6.885, 23.866], [4.076, 5.589, 23.494], [7.65, 4.107, 19.417], [4.074, 4.116, 22.106], [9.325, 9.688, 23.927], [9.328, 1.632, 23.875], [6.302, 9.51, 14.597], [0.891, 2.923, 17.739], [2.876, 2.736, 16.986], [2.324, 1.63, 23.877], [0.406, 6.75, 19.857], [5.824, 4.444, 23.92], [4.193, 5.166, 19.722], [4.907, 2.494, 16.081], [4.136, 3.558, 18.568], [2.325, 2.999, 22.401], [0.577, 6.841, 21.911], [4.077, 6.842, 21.911], [2.329, 9.687, 23.922], [9.259, 2.762, 20.084], [9.329, 6.883, 23.868], [0.732, 7.681, 18.02], [6.873, 7.832, 15.55], [0.577, 1.589, 21.919], [1.966, 8.285, 20.283], [6.246, 1.795, 12.585], [9.325, 3.001, 22.4], [5.342, 9.244, 18.424], [4.074, 1.59, 21.919], [5.83, 8.253, 22.392], [9.254, 5.555, 19.876], [4.079, 0.337, 23.502], [4.082, 9.369, 22.108], [9.305, 8.188, 20.237], [4.276, 1.726, 19.78], [0.577, 4.116, 22.109], [8.379, 9.092, 10.104], [8.444, 0.094, 19.54], [4.141, 2.253, 13.836], [8.454, 0.881, 17.429], [8.977, 6.957, 11.827], [1.971, 3.915, 9.606], [5.832, 5.194, 16.224], [2.524, 4.772, 16.47], [5.13, 0.396, 11.001], [8.968, 7.234, 16.432], [4.392, 6.333, 18.135], [5.99, 0.729, 18.776], [7.274, 8.595, 12.938], [10.357, 5.21, 15.873], [3.442, 1.804, 10.652], [2.441, 2.802, 20.354], [1.206, 8.203, 12.554], [10.139, 2.367, 15.576]]}, "structure_after_r2SCAN": {"cell_angstrom": [10.5, 10.5, 29.0], "elements": "O O O Si O Si O Si O O O Si Si O Si O Si O O Si O O O Si Si O O O Si Si O Si O Si O Si O Si O Si O O Si O Si O O O O Si O O O O O O O O O O Si O Si O Si O O O O O Si O O O O O Hf O Hf Hf Hf Hf O O O O Hf O O Hf O O Hf O O Hf O O Hf O O O Hf O O O O Hf O Hf Hf O O O Hf O Hf O Hf O Hf O O Hf O O O O O O O O O O Hf Hf O Hf O Hf O O Hf O Ba La La O O O Ba O La La O O O O O O Ba Ba", "tags": "000101100101110000010110110111000110101010011011010010101100001101010001111121112211212122222212221121112121221222111212111222212112112122122112111111111111111111", "positions_angstrom": [[5.747, 2.725, 7.417], [1.735, 3.892, 5.448], [0.318, 4.396, 7.595], [6.196, 3.072, 8.938], [6.294, 5.914, 7.277], [3.417, 3.416, 10.296], [9.949, 5.055, 9.884], [0.259, 4.372, 5.968], [9.318, 0.576, 5.187], [8.122, 3.328, 13.868], [5.131, 6.697, 5.181], [1.61, 5.518, 15.123], [0.856, 4.942, 9.029], [0.594, 3.021, 11.854], [8.843, 1.992, 5.847], [10.344, 5.91, 5.564], [7.461, 5.685, 8.379], [9.013, 8.357, 5.827], [1.593, 8.544, 7.551], [8.411, 7.474, 13.152], [6.5, 4.325, 5.226], [9.636, 8.031, 14.028], [2.146, 7.072, 15.078], [5.953, 2.95, 5.828], [1.537, 7.958, 9.057], [7.904, 6.001, 13.767], [3.918, 0.04, 8.414], [7.604, 6.418, 9.812], [8.776, 5.689, 10.773], [4.257, 8.914, 8.76], [9.634, 3.344, 5.357], [9.035, 6.769, 6.029], [1.346, 0.962, 8.219], [1.536, 4.369, 12.223], [0.925, 0.335, 12.019], [6.416, 5.857, 5.648], [0.338, 8.453, 9.949], [2.049, 9.017, 6.068], [6.558, 1.72, 9.678], [10.226, 0.905, 8.25], [5.626, 9.004, 9.572], [4.352, 7.884, 7.52], [3.193, 3.701, 6.177], [1.568, 6.36, 8.823], [7.339, 4.599, 13.106], [0.735, 9.336, 5.211], [3.001, 8.423, 9.713], [5.793, 4.457, 13.438], [9.304, 1.963, 7.416], [10.508, 1.482, 11.469], [8.743, 6.346, 7.601], [9.842, 10.011, 7.523], [7.958, 4.567, 11.603], [4.4, 3.028, 5.263], [1.651, 4.46, 13.882], [3.531, 5.275, 6.658], [4.864, 3.861, 9.622], [3.132, 4.016, 11.833], [7.236, 1.981, 5.512], [2.794, 10.474, 6.176], [9.833, 9.723, 5.923], [7.792, 6.409, 5.073], [7.793, 1.844, 13.177], [9.052, 1.407, 12.286], [3.943, 6.858, 6.284], [9.942, 1.139, 9.867], [7.516, 4.09, 8.696], [1.147, 5.793, 11.721], [2.828, 7.73, 5.47], [3.059, 2.506, 7.299], [2.815, 0.906, 7.528], [4.899, 10.261, 13.344], [3.618, 8.94, 17.24], [6.324, 3.061, 19.964], [7.608, 0.865, 14.506], [5.923, 10.255, 16.246], [0.976, 5.78, 23.137], [3.143, 1.442, 18.0], [6.917, 1.581, 16.581], [2.483, 9.929, 18.583], [2.727, 8.444, 22.032], [7.975, 5.781, 23.137], [0.733, 0.51, 18.87], [2.476, 5.979, 18.932], [7.977, 7.033, 21.554], [7.982, 6.061, 17.703], [9.725, 8.444, 22.035], [6.536, 5.636, 19.721], [7.974, 4.309, 21.75], [6.222, 3.193, 22.039], [0.975, 9.559, 21.75], [9.724, 4.633, 23.564], [7.977, 0.528, 23.143], [7.973, 1.782, 21.562], [2.559, 2.201, 15.094], [0.976, 0.528, 23.144], [6.23, 9.881, 23.565], [2.725, 4.631, 23.567], [2.817, 7.058, 17.101], [4.296, 10.357, 19.369], [7.978, 9.562, 21.746], [6.234, 8.427, 19.892], [7.891, 7.284, 19.368], [7.514, 3.402, 17.38], [6.22, 1.825, 23.516], [7.759, 8.835, 17.994], [2.724, 7.073, 23.505], [1.047, 2.438, 19.228], [6.225, 7.076, 23.507], [4.474, 5.78, 23.135], [7.995, 4.271, 19.067], [4.472, 4.307, 21.747], [9.723, 9.88, 23.568], [9.727, 1.823, 23.516], [6.437, 9.592, 14.368], [1.228, 3.189, 17.46], [3.204, 2.996, 16.736], [2.723, 1.821, 23.518], [0.751, 6.962, 19.506], [6.223, 4.635, 23.561], [4.536, 5.52, 19.427], [5.176, 2.652, 15.836], [4.499, 3.877, 18.3], [2.723, 3.19, 22.042], [0.975, 7.032, 21.552], [4.476, 7.033, 21.552], [2.728, 9.878, 23.563], [9.627, 2.975, 19.745], [9.728, 7.074, 23.509], [1.042, 7.92, 17.682], [7.033, 7.926, 15.282], [0.975, 1.78, 21.56], [2.353, 8.5, 19.926], [6.4, 1.885, 12.431], [9.723, 3.193, 22.041], [5.636, 9.385, 18.11], [4.472, 1.782, 21.56], [6.228, 8.444, 22.033], [9.612, 5.776, 19.528], [4.478, 0.528, 23.143], [4.48, 9.56, 21.749], [9.674, 8.4, 19.89], [4.673, 1.949, 19.442], [0.975, 4.308, 21.75], [8.403, 9.102, 10.02], [8.772, 0.27, 19.189], [4.29, 2.451, 13.581], [8.772, 1.03, 17.064], [9.096, 6.98, 11.714], [2.046, 3.922, 9.528], [6.074, 5.348, 16.009], [2.857, 5.033, 16.168], [5.196, 0.377, 10.933], [9.246, 7.442, 16.219], [4.741, 6.721, 17.858], [6.347, 0.877, 18.448], [7.402, 8.675, 12.694], [10.641, 5.458, 15.758], [3.53, 1.859, 10.659], [2.82, 2.997, 20.016], [1.363, 8.324, 12.456], [10.414, 2.576, 15.35]]}, "run_times": ["melt and quench of 2 cells with the learned potential PET-MAD, 64 runs (162 atoms): 1,986 to 5,332 s each on 4 vCPUs (AMD EPYC, Intel Xeon).", "r²SCAN relaxation, 128 runs (162 atoms): 138 to 1,000 s each on 16 vCPUs (AMD EPYC, Intel Xeon).", "HSE06 single point, 4 runs (162 atoms): 457 to 751 s each on 16 vCPUs (AMD EPYC)."]}